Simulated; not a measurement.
{"formula": "Ba3(AsO4)2", "space_group": "R-3m", "property": "point defect", "of": {"defect": "La on Ba's site", "site": ["Ba", "3a", 0, 0, 0]}, "method": {"name": "HSE06 supercell at one k-point, with the atoms held where r²SCAN left them after a search in PBEsol, and corrected for its size", "program": "VASP 6.6.1, with our DFT code for the band gap and the permittivities, and pydefect 0.10.1 for the correction", "known_error": "Twenty donors' levels were 0.13 eV from measured ones on average, but the eight deeper than 0.1 eV were 0.3 off and the worst 1.2."}, "notes": ["This La has its usual valence at a charge of +1, so at −1 the last electrons may be trapped on the host's atoms beside it. Only the nearest neighbours are listed, so longer bonds may be left out.", "The remaining notes are on the crystal's structure and ground state.", "The gap in r²SCAN is typically 20 to 30% too narrow, by our tests."], "caution": "Some of these results are doubtful; see the notes after them.", "values": {"host_band_gap_eV": 6.28, "stable_charges": [1, -1], "transition_levels": [{"charges": "+1/-1", "above_valence_band_eV": 4.5, "below_conduction_band_eV": 1.79}]}, "structure": {"cell": {"a": 5.783, "c": 21.291}, "sites": [["Ba", "3a", 0, 0, 0], ["Ba", "6c", 0, 0, 0.2061], ["As", "6c", 0, 0, 0.4071], ["O", "6c", 0, 0, 0.3279], ["O", "18h", 0.1595, 0.8405, 0.5659]], "relaxed_in": "r²SCAN", "starting_structure": "a measured one from the Crystallography Open Database"}, "ground_state": {"method": "r²SCAN", "program": "our DFT code", "energy_above_hull_meV_per_atom": 0, "magnetic_order": "none"}, "notes_on_the_results": {"notes": ["Charges from +1 to −1 were calculated, in a supercell of 52 atoms whose images lie 9.7 Å apart. There, at one mean-value k-point, away from Γ, VASP relaxed 14 defect structures with PBEsol, and then, with r²SCAN, the best at each charge that the defect held. A relaxation stops, often at its first step in the second functional, once it is predicted to gain under 4 meV more in the first or 8 meV in the second, and that gain is counted. One that runs out of steps may have up to 50 meV left. The size correction (after Kumagai and Oba) uses a static permittivity of 10 to 23 by axis. Of two sites it is on the one that is lowest at a charge of +1, by 0.06 eV in PBEsol. Its other charges were started only there, and on another site its levels may differ.", "VASP then ran HSE06 on three of the defect's structures and on the perfect cell, with the atoms held. Those are the states that were stable in r²SCAN or might become so, with any other spin that lay lowest in PBEsol but that neither of the two could hold, and the hybrid hasn't tested any other charge. The valence-band top is the perfect cell's highest level, moved by r²SCAN's step from its k-point to the true top, and the gap of 6.3 eV is HSE06's by our DFT code.", "As the Fermi level rises through the gap, the defect's charge goes from +1 to −1. (+1/−1) lies 4.50 eV above the valence-band top and 1.79 eV below the conduction-band bottom. It takes more than one electron at once (negative U), and there the charge 0 lies 0.78 eV higher.", "Counting from the valence-band top, the study from r²SCAN's energies, in the same gap, has (+1/−1) at 4.41 eV.", "At a charge of +1, it has 9 O at 2.54 to 3.23 Å, where Ba had 12 O at 2.76 to 3.34 Å (of which 3 O are now 3.62 to 3.94 Å away), and lies 0.3 Å off the site. At a charge of −1, it has 8 O at 2.37 to 2.90 Å, where Ba had 12 O at 2.76 to 3.34 Å (of which 4 O are now 3.56 to 3.98 Å away), and lies 0.4 Å off the site, and one O atom has moved 1.6 Å off its site.", "At a charge of −1 at least one starting structure didn't settle, or rearranged the whole cell, and is left out. Where La has a partly filled d or f shell, its levels are less sure, since its structures and spins come from semilocal functionals, and a hybrid too can misplace such a shell.", "HSE06 often makes so wide a gap too narrow, by a few tenths of an eV or, in the widest, by over 2 eV, so levels may lie further from one edge or both than is given, and one just inside the true gap may be missed."]}, "run_times": {"this_property": ["Our DFT code, r²SCAN single point (13 atoms, 4×4×4 k-mesh): 7 s on 4 vCPUs (AMD EPYC).", "Our DFT code, HSE06 single point with band energies (13 atoms, 25 k-points, bands at 1 k-point): 20 s on 16 vCPUs (AMD EPYC).", "Our DFT code, r²SCAN single point with band energies (13 atoms, 108 k-points, bands at 4 k-points): 11 s on 4 vCPUs (AMD EPYC).", "Our DFT code, r²SCAN DFPT Γ-point phonons, permittivity and Born charges with their ground state (13 atoms, 4×4×4 k-mesh, further k-points of its own for the field's response): 24 s on 16 vCPUs (AMD EPYC).", "pydefect, finite-size charge corrections, 14 runs: 2 to 4 s each on 4 vCPUs, summing to 34 s.", "Its runs, timed or not, include those on the perfect crystal, and the semilocal search for the defect's structures."]}}